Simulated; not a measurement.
{"formula": "CdSb", "space_group": "Pbca", "property": "relaxed structure and ground state", "method": {"name": "vdW-DF3-opt2", "program": "VASP 6.6.1", "in_general": "The crystal is relaxed with density functional theory in VASP, a plane-wave PAW code, using vdW-DF3-opt2, a nonlocal van der Waals functional, with spin. DFT starts from a learned potential's guess (PET-MAD or PET-OMat) where that lies near the starting structure, and from the starting structure too where the guess goes far. A few collinear magnetic orders are tried wherever a moment survives, and the relaxation keeps the starting symmetry unless such an order lowers it. All this is at 0 K, for perfectly ordered crystals, without zero-point energy, spin–orbit coupling or a Hubbard U. VASP gives the energies, forces and stresses, and our own optimiser moves the atoms and the cell, with the stress corrected for the finite cutoff."}, "structure": {"cell": {"a": 6.54, "b": 8.324, "c": 8.605}, "sites": [["Cd", "8c", 0.0474, 0.1215, 0.1329], ["Sb", "8c", 0.1399, 0.5742, 0.8955]], "relaxed_in": "vdW-DF3-opt2", "starting_structure": "a measured one from the Crystallography Open Database", "before_relaxation": {"space_group": "Pbca", "cell": {"a": 6.471, "b": 8.253, "c": 8.526}, "sites": [["Cd", "8c", 0.044, 0.119, 0.128], ["Sb", "8c", 0.136, 0.572, 0.892]]}}, "values": {"volume_Å3_per_atom": 29.28, "density_g_per_cm3": 6.64, "formation_energy_eV_per_atom": -0.02, "band_gap_eV": 0.0, "magnetic_order": "none"}, "measured": ["Measured at an unlisted temperature: a = 6.471 Å, b = 8.253 Å and c = 8.526 Å (Wyckoff, Crystal Structures, volume 1, 1963; COD 9008881). The relaxed volume is 2.9% larger. In the measured cell, the relaxed fractional coordinates put every atom within 0.06 Å of its measured place."], "notes_on_the_results": {"notes": ["Relaxed CdSb: space group Pbca, 16 atoms in the primitive cell, 29.28 Å³ per atom, 6.64 g/cm³", "Neighbours: Cd has 4 Sb at 2.82 to 3.13 Å and 1 Cd at 3.12 Å. Sb has 4 Cd at 2.82 to 3.13 Å and 1 Sb at 2.85 Å.", "Formation energy: −0.020 eV per atom, from hcp Cd (space group P6_3/mmc) and rhombohedral Sb (space group R-3m).", "Magnetism: no moments. No lower state came from starting with parallel spins.", "Band gap (vdW-DF3-opt2): none, or under 0.05 eV, as the valence and conduction bands touch or nearly do. The density of states at the Fermi level, averaged over about 0.1 eV, is under 0.02 per eV per atom."]}, "run_times": {"this_calculation": ["VASP, vdW-DF3-opt2 single point, 4 runs (16 atoms): from 1.7 min (54 k-points, light settings) to 4.7 min (96 k-points) on 32 vCPUs, summing to 11 min.", "The learned potential PET-OMat, finite-difference Hessian to precondition DFT's relaxation (16 atoms): 16 s on 4 vCPUs (AMD EPYC).", "VASP, vdW-DF3-opt2 relaxation (16 atoms, 54 k-points, 3 steps): 6.7 min on 32 vCPUs (AMD EPYC).", "VASP, vdW-DF3-opt2 single point with band energies (16 atoms, 54 k-points, bands at 314 k-points): 36 min on 32 vCPUs (AMD EPYC).", "Together these used 29 vCPU-hours."]}}